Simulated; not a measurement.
{"formula": "Pt2HfSn", "space_group": "Cmcm", "property": "plasma frequency and Fermi velocity", "method": {"name": "r²SCAN", "program": "The DFT code and BoltzTraP2 26.3.1", "known_error": "In our tests on 28 metals, its plasma frequencies missed the measured ones by 13% in the median and were mostly too high, most of all in the magnets Fe and FeSn, at 1.7 and 2.6 times the measured."}, "notes": ["BoltzTraP2 interpolated the bands from 261 irreducible k-points. The sums over the Fermi surface are at 300 K, without spin–orbit coupling. The plasma frequency is Drude's, unscreened. All electrons are taken to have one mean free path λ, which isn't calculated. Correlations that make electrons heavier are left out."], "values": {"plasma_frequency_eV": 4.23, "rms_fermi_velocity_1e5_m_per_s": 5.59, "resistivity_times_mean_free_path_1e-16_ohm_m2": 16.3, "lowest_plasma_frequency_eV": 3.51, "highest_plasma_frequency_eV": 5.33, "resistivity_times_mean_free_path_along_best_axis_1e-16_ohm_m2": 10.5, "resistivity_times_mean_free_path_along_worst_axis_1e-16_ohm_m2": 24.6}, "structure": {"cell": {"a": 3.37, "b": 12.854, "c": 6.958}, "sites": [["Pt", "8f", 0, 0.1082, 0.0416], ["Hf", "4c", 0, 0.4743, 0.25], ["Sn", "4c", 0, 0.7432, 0.25]], "relaxed_in": "r²SCAN", "starting_structure": "a calculated one from the Alexandria database"}, "ground_state": {"method": "r²SCAN", "program": "dft", "energy_above_hull_meV_per_atom": 119, "magnetic_order": "none"}, "notes_on_the_results": {"notes": ["The plasma frequency is 5.33 eV along a, 3.59 along b and 3.51 along c, with a root mean square of 4.23. On their own k-mesh, these sums have 0.41 states per eV and atom at the Fermi level.", "The resistivity times λ is 10.5 × 10⁻¹⁶ Ω m² along a, 20.8 along c and 24.6 along b, with a harmonic mean of 16.3."]}, "run_times": {"this_property": ["r²SCAN single point with band energies (8 atoms, 270 k-points, bands at 102 k-points): 37 s on 4 vCPUs (Intel Xeon).", "r²SCAN single point with band energies, 2 runs (8 atoms, 270 k-points): 10 s (bands at 320 k-points) and 19 s (bands at 261 k-points) on 16 vCPUs.", "BoltzTraP2, band interpolation and Boltzmann transport, 2 runs (8 atoms, 5 bands): 8 s (261 irreducible k-points) and 9 s (102 irreducible k-points) on 4 vCPUs (Intel Xeon).", "Together these used 11 vCPU-minutes."]}}